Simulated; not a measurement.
{"formula": "VTeI", "space_group": "P2_1/m", "property": "orbital make-up of the electronic states", "method": {"name": "r²SCAN+rVV10, with Löwdin's projections of the states", "program": "our DFT code", "known_error": "In our tests on 61 crystals, our DFT code and VASP agreed within 0.05 eV on a centre and 1 point on a share nine times in ten, but another choice of orbitals often changes a share by 10 to 60% of itself, and typically moves a centre by 0.1 eV, or by 0.3 for an early metal's d and 0.7 for a metal's p."}, "notes": ["Our DFT code projects the states on free atoms' orbitals, made orthogonal by Löwdin's method, and our own script averages over energy, so counts and shares are approximate.", "A shell's centre is the mean energy of the middle 80% of its filled states, over all its element's atoms, and its marks are the means around their 10% and 90% points. Its count includes its share of the bonds, so a formally empty shell has one too.", "Energies are from the valence-band top, and states are counted down to −17 eV. A shell may have gaps between its marks, so its centre is a mean and needn't be a level. Weight in a distant band can pull a mark far out, and the centre too.", "The shares of the highest filled and the lowest empty state are means over any states that are degenerate with them. Those within 0.3 eV can differ, since a flatter band nearby can outweigh that state.", "The rest of the states lies in shells that aren't named, such as most elements' outer s, or in no orbital, as between the atoms. Most metals' empty p shells aren't projected on, so their neighbours' counts and shares take in part of that weight.", "These states are calculated without spin–orbit coupling, which would split I 5p and Te 5p.", "The remaining notes are on the crystal's structure and ground state.", "Without a U, the gap in r²SCAN+rVV10 of a compound with moments on an open d shell can be several times too narrow.", "r²SCAN+rVV10 can choose the wrong magnetic order, or give one to a crystal that really has none."], "structure": {"cell": {"a": 6.608, "b": 3.934, "c": 6.716, "beta": 90.68}, "sites": [["V", "2e", 0.2057, 0.25, 0.4987], ["Te", "2e", 0.9129, 0.25, 0.7593], ["I", "2e", 0.5816, 0.25, 0.2745]], "relaxed_in": "r²SCAN+rVV10", "starting_structure": "a calculated one from the Alexandria database"}, "values": {"filled_shells": {"V 3d": {"electrons_per_atom": 3.8, "centre_eV": -1.54, "lower_mark_eV": -3.8, "upper_mark_eV": -0.5}, "Te 5s": {"electrons_per_atom": 1.8, "centre_eV": -10.88, "lower_mark_eV": -11.4, "upper_mark_eV": -8.4}, "Te 5p": {"electrons_per_atom": 4.4, "centre_eV": -2.39, "lower_mark_eV": -4.4, "upper_mark_eV": -1.1}, "I 5p": {"electrons_per_atom": 5.3, "centre_eV": -3.39, "lower_mark_eV": -4.9, "upper_mark_eV": -1.6}}, "shares_within_0.3_eV_of_the_valence_band_top_percent": {"V 3d": 68, "Te 5p": 21, "I 5p": 7, "Te 5s": 2, "the rest": 3}, "shares_within_0.3_eV_of_the_conduction_band_bottom_percent": {"V 3d": 68, "Te 5p": 22, "I 5p": 7, "the rest": 2}, "shares_of_the_highest_filled_state_percent": {"V 3d": 65, "Te 5p": 25, "I 5p": 4, "Te 5s": 2, "the rest": 4}, "shares_of_the_lowest_empty_state_percent": {"V 3d": 74, "Te 5p": 21, "I 5p": 2, "the rest": 2}, "other_spins_edge_below_the_valence_band_top_eV": 0.24, "other_spins_edge_above_the_conduction_band_bottom_eV": 0.66, "top_and_bottom_have_opposite_spins": false}, "ground_state": {"method": "r²SCAN+rVV10", "program": "our DFT code", "energy_above_hull_meV_per_atom": 58, "magnetic_order": "ferromagnetic"}, "run_times": {"this_property": ["Our DFT code, r²SCAN+rVV10 single point with density of states (6 atoms, 200 k-points, 1,134-point k-mesh for the density of states, spin-polarised): 51 s on 16 vCPUs (AMD EPYC)."]}}